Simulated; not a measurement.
{"formula": "GdMgIn", "space_group": "P-62m", "property": "magnetic ground state among collinear orders", "method": {"name": "r²SCAN", "program": "dft", "known_error": "On compounds whose moments are Gd's in our tests, it told rightly whether a magnet has a net moment or is an antiferromagnet in 74 of 88, and gave a net moment to 14 of the 68 antiferromagnets. Its competing phases and elements may have used one too. Put on one zero, their energies agreed within 0.13 meV per atom in nine of ten, but about one magnetic run in fifty ended in another state."}, "notes": ["The moments are spins alone, and a site's is that within a sphere whose radius is about 0.4 of its atom's shortest bond.", "A label such as In1 counts that element's sites, in the structure's order.", "r²SCAN can choose the wrong magnetic order in a metal."], "caution": "Some of these results are doubtful; see the notes after them.", "values": {"magnetic_order": "antiferromagnetic", "kind_of_order_is_decided_in_this_method": true, "net_moment_μB_per_formula_unit": 0.0, "site_moments_μB": {"Gd": [7.23, -7.23], "In1": [0.03, -0.03]}, "list_of_orders": [{"order": "the ground state's order (spins opposed in 2/3 of the Gd–Gd pairs at 3.89 Å, none at 4.69 Å, 2/3 at 5.68 Å and none at 7.44 Å)", "energy_meV_per_magnetic_atom": -32}, {"order": "spins opposed in 1/3 of the Gd–Gd pairs at 3.89 Å, none at 4.69 Å, 2/3 at 5.68 Å and 2/3 at 7.44 Å", "energy_meV_per_magnetic_atom": -29}, {"order": "spins opposed in 2/3 of the Gd–Gd pairs at 3.89 Å, none at 4.69 Å, none at 5.68 Å and 2/3 at 7.44 Å", "energy_meV_per_magnetic_atom": -28}, {"order": "spins opposed in 2/3 of the Gd–Gd pairs at 3.89 Å, none at 4.69 Å, 2/3 at 5.68 Å and 2/3 at 7.44 Å", "energy_meV_per_magnetic_atom": -28}, {"order": "parallel spins", "energy_meV_per_magnetic_atom": 0}]}, "structure": {"cell": {"a": 7.581, "c": 4.692}, "sites": [["Gd", "3f", 0.4322, 0, 0], ["Mg", "3g", 0.7586, 0, 0.5], ["In", "1a", 0, 0, 0], ["In", "2d", "1/3", "2/3", 0.5]], "relaxed_in": "r²SCAN", "starting_structure": "a calculated one from the Materials Project"}, "ground_state": {"method": "r²SCAN", "program": "dft", "energy_above_hull_meV_per_atom": 0}, "notes_on_the_results": {"notes": ["By their coarse meshes of k-points, the list's energies can be several meV off.", "Spins are opposed in 2/3 of the Gd–Gd pairs at 3.89 Å and in none at 4.69 Å. The spins form (110) layers 1.1 to 2.7 Å apart, two up and two down.", "This is the lowest state found from eight collinear starts. The list's distances and energies, per Gd, are from rougher runs with fewer k-points, on the structure relaxed from parallel spins. With the two compared states relaxed and with the full k-points, this state lies 33 meV per Gd below parallel spins. The list leaves out further states, from −25 up.", "In its magnetic order, a distortion strains the crystal by up to 0.2% and shifts atoms by up to 0.01 Å, which is averaged out in the structure that is given."]}}